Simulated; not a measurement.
{"molecule": "TiF4(C2H4)", "what": "The cross section and rate for the ionisation of (ethylene)tetrafluorotitanium by electrons, with its polarisability, in the gas", "formula": "C2H4F4Ti", "ligands": {"C2H4": "ethylene"}, "about": "Each species is calculated as one molecule in vacuum, in its lowest form found. Molecules are chosen to fill series, and some have never been made.", "series": ["The ions of MF4(C2H4), in the gas", "The ions of TiF4L (L neutral), in the gas"], "method": {"structure": "The lowest form found of the neutral, a singlet, from starts that the learned potential OrbMol-v2 proposed. It was relaxed in ωB97X-D3(BJ), in PySCF.", "cross_section": "The binary-encounter-Bethe (BEB) model of Kim and Rudd (Phys. Rev. A 50, 3954), a formula with no fitted constant, on the binding and kinetic energies of Hartree–Fock orbitals from PySCF 2.15.1. Those are in def2-TZVP. The level with the largest share (99%) of the orbital that ωB97X-D3(BJ)'s ion lacks is moved to ωB97M-V's vertical ionisation energy, as is any that lies above that, and the others keep Hartree–Fock's energies, which are often too deep. The rates depend strongly on those levels, so they're rougher than the peak. It's the total over all the ions that a collision gives, but leaves out excitation followed by autoionisation. Orbitals of like energies are listed together. Atoms beyond Ne have that basis uncontracted, and SBKJC core potentials, after Huo and Kim (Chem. Phys. Lett. 319, 576). Ionisation from those cores is left out.", "on_G₀W₀'s_levels": "The same sum, on ωB97X-D3(BJ)'s orbitals in that basis, with their binding energies from PySCF's G₀W₀ (density-fitted, by analytic continuation), and with no level moved. Each estimates a band of the photoelectron spectrum, without spin–orbit coupling, though beyond about 20 eV a real band often breaks up into satellites. Levels that DFT puts deeper than 40 eV only keep DFT's energies, and are marked so. A level's make-up is Löwdin's, in the free atoms' orbitals.", "dipole_and_polarisability": "ωB97M-V without its VV10 term, in PySCF, with all electrons in x2c-TZVPPall and diffuse functions. The polarisability is the electronic part alone, from the dipole in small static fields."}, "checks_against_measurements": ["On 1 measured peak cross section of a transition metal's compound, BEB on Hartree–Fock's levels is off by 0.30 Å² (2.0%), but that is too few to judge. BEB on G₀W₀'s levels is off by 9.7%.", "The rates, and the cross sections away from the peak, aren't checked.", "On 23 measured first photoelectron bands of transition metals' compounds (mostly closed shells), G₀W₀ is off by a mean of 0.25 eV (2.6%) and at most 0.7 eV, which passes the limit of 5% that was set beforehand. Their deeper levels aren't checked.", "On 16 measured polarisabilities (of hydrides, halides, three metallocenes and OsO4), ωB97M-V is off by a mean of 0.31 Å³ (3.6%), which passes the limit of 6% that was set beforehand, as do its trends. It had no case like this one, so this counts as unchecked."], "vertical_ionisation_energy_eV": {"ωB97M-V": 11.2, "PBE0-D3(BJ)": 11.12, "r²SCAN-D4": 10.97, "B2GP-PLYP-D3(BJ)": 11.21, "CCSD(T)": 11.41}, "Hartree–Fock_orbitals_[binding_eV,kinetic_eV,electrons]": [[11.5, 29.9, 2, "moved to the ionisation energy"], [14.6, 29.4, 2], [16.9, 37.0, 2], [17.5, 84.4, 6], [18.1, 70.8, 2], [18.1, 82.2, 4], [18.4, 51.6, 2], [18.8, 80.2, 4], [19.1, 65.3, 2], [19.2, 84.1, 6], [22.5, 34.0, 2], [29.2, 40.6, 2], [42.5, 107.8, 8], [55.9, 66.4, 6], [86.0, 37.8, 2], [306.5, 435.9, 4], [715.7, 1013.4, 8]], "BEB_cross_section_Å²": {"12 eV": 0.0834, "15 eV": 0.422, "20 eV": 1.6, "30 eV": 5.07, "50 eV": 8.7, "70 eV": 10.1, "100 eV": 10.7, "200 eV": 9.64, "500 eV": 6.26, "1000 eV": 3.96}, "its_peak": {"eV": 106, "Å²": 10.7}, "BEB_rate_coefficient_for_Maxwellian_electrons_m³_per_s": {"kT = 2 eV": {"value": 6.8e-17, "with_the_methods'_highest_and_lowest_ionisation_energies": [6e-17, 7.6e-17]}, "kT = 3 eV": {"value": 7.4e-16, "with_the_methods'_highest_and_lowest_ionisation_energies": [6.9e-16, 7.9e-16]}, "kT = 5 eV": {"value": 6.7e-15, "with_the_methods'_highest_and_lowest_ionisation_energies": [6.5e-15, 6.9e-15]}, "kT = 10 eV": {"value": 4.8e-14, "with_the_methods'_highest_and_lowest_ionisation_energies": [4.8e-14, 4.9e-14]}}, "on_G₀W₀'s_levels": {"G₀W₀_levels_[binding_eV,kinetic_eV,electrons,make-up]": [[11.4, 34.4, 2, "89% C 2p"], [13.8, 30.8, 2, "49% C 2p, 47% H 1s"], [15.0, 87.4, 6, "99% F 2p"], [15.5, 56.5, 2, "42% F 2p, 40% C 2p"], [15.6, 83.9, 4, "96% F 2p"], [15.8, 61.7, 2, "54% F 2p, 32% C 2p"], [16.2, 81.3, 4, "87% F 2p"], [16.3, 72.9, 2, "72% F 2p"], [16.6, 86.3, 6, "80% F 2p"], [17.2, 32.8, 2, "56% C 2p, 24% H 1s"], [20.4, 34.8, 2, "35% H 1s, 34% C 2s"], [25.5, 41.3, 2, "65% C 2s, 22% H 1s"], [36.3, 109.6, 8, "90% F 2s"], [47.7, 65.1, 6, "94% Ti 3p", "DFT's"], [72.8, 37.1, 2, "98% Ti 3s", "DFT's"], [280.3, 435.4, 4, "99% C 1s", "DFT's"], [674.1, 1012.9, 8, "100% F 1s", "DFT's"]], "BEB_cross_section_Å²": {"12 eV": 0.0567, "15 eV": 0.417, "20 eV": 2.6, "30 eV": 6.7, "50 eV": 10.8, "70 eV": 12.3, "100 eV": 12.9, "200 eV": 11.3, "500 eV": 7.29, "1000 eV": 4.59}, "its_peak": {"eV": 100, "Å²": 12.9}, "BEB_rate_coefficient_for_Maxwellian_electrons_m³_per_s": {"kT = 2 eV": 8e-17, "kT = 3 eV": 9.9e-16, "kT = 5 eV": 9.2e-15, "kT = 10 eV": 6.4e-14}, "agreement": "Its first level, at 11.38 eV, is 2% above ωB97M-V's vertical ionisation energy. Its peak is 20% above that on Hartree–Fock's levels, and its rate at kT = 3 eV is 34% above theirs."}, "in_ωB97M-V": {"dipole_moment_D": 2.19, "mean_polarisability_Å³": 8.85}, "atoms_in_ωB97X-D3(BJ)_Å": "Ti 0.000 0.000 0.000; F 0.149 -1.748 0.082; F -1.470 0.685 0.668; F -0.205 0.272 -1.710; F 1.460 0.903 0.360; C -0.349 -0.728 2.901; C 0.961 -0.531 2.785; H -1.006 0.037 3.298; H -0.808 -1.667 2.607; H 1.618 -1.303 2.396; H 1.424 0.401 3.088", "run_times": ["ωB97X-D3(BJ) relaxations of a neutral species, with its vibrations, and its single points in four functionals and with spin–orbit coupling, and its ions at that structure, its Hartree–Fock orbitals and its dipole in small fields, in PySCF (11 atoms): 997 s on 8 vCPUs (AMD EPYC).", "ωB97X-D3(BJ) single points of a neutral and its cation, with the neutral's Hartree–Fock orbitals and G0W0 levels, in PySCF (11 atoms): 163 s on 4 vCPUs (Intel Xeon)."]}